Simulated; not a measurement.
{"formula": "Ca6Te5", "space_group": "C2/m", "property": "phonon spectrum", "method": {"name": "harmonic phonons by finite displacements in r²SCAN+rVV10", "program": "The DFT code for the forces and phonopy 4.13 for the interpolation, with our own scripts for the force constants and sums", "known_error": "In our tests of r²SCAN on insulators without moments, the highest optical frequency at Γ, without any longitudinal shift, was typically 1.3% from the measured one (91 crystals) and the entropy at 298 K 1.2% (62), with nine in ten within about 6 and 4%, but one soft polar mode was 30% too low."}, "notes": ["The force constants are from frozen waves at 6 distinct wavevectors, on a superlattice that is at least 15 Å across.", "The LO–TO splitting is from Born charges and ε∞ found by perturbation theory with r²SCAN.", "The sums over the modes are given whether or not the crystal survives to each temperature, and leave out anharmonicity and thermal expansion.", "An instability between the calculated wavevectors could be missed, as could a weak one to a uniform strain.", "The Debye temperature is that of a Debye spectrum with the same mean frequency, and can lie far from the usual one, which rests on the sound waves.", "The dispersion's lines are in the reciprocal axes of the conventional cell, and run from Γ up to the wave that doubles the primitive cell. A point with * is interpolated, which is least sure for the lowest branches, and can make a real mode imaginary. At ζ = 0 the longitudinal modes have their shift for that direction.", "Wavevectors q are in the reciprocal axes of the conventional cell. After ≡ comes the shortest equivalent one.", "The values leave out spin–orbit coupling."], "caution": "The crystal's structure or ground state is in some doubt; see the notes after the results.", "structure": {"cell": {"a": 7.691, "b": 13.314, "c": 7.692, "beta": 109.52}, "sites": [["Ca", "4i", 0.2582, 0, 0.7465], ["Ca", "8j", 0.2432, 0.3382, 0.7445], ["Te", "2a", 0, 0, 0], ["Te", "4g", 0, 0.331, 0], ["Te", "4h", 0, 0.1664, 0.5]], "relaxed_in": "r²SCAN+rVV10", "starting_structure": "a calculated one from the Alexandria database"}, "values": {"has_imaginary_modes": false, "highest_frequency_cm-1": 223, "optical_frequencies_at_gamma_cm-1": [70, 70, 74, 76, 81, 83, 84, 94, 100, 101, 103, 108, 117, 118, 124, 130, 130, 149, 159, 163, 165, 172, 176, 179, 181, 185, 188, 193, 195, 221], "frequencies_at_zone_boundary_cm-1": {"q = (1, 0, 0) ≡ (0, 1, 0)": [45, 52, 57, 59, 61, 73, 75, 78, 78, 83, 86, 93, 93, 103, 104, 117, 118, 124, 130, 131, 156, 159, 166, 168, 173, 176, 181, 181, 185, 191, 204, 204, 223], "q = (1/2, 1/2, 0)": [46, 54, 56, 67, 68, 72, 76, 80, 82, 87, 89, 90, 94, 97, 100, 118, 122, 124, 131, 131, 151, 168, 168, 169, 170, 174, 178, 181, 190, 195, 197, 201, 207], "q = (0, 0, 1/2)": [49, 51, 63, 65, 72, 74, 75, 77, 78, 80, 85, 88, 92, 102, 103, 118, 121, 123, 126, 137, 149, 166, 167, 169, 169, 174, 180, 183, 187, 193, 195, 210, 220], "q = (1/2, 1/2, 1/2)": [50, 57, 58, 58, 61, 63, 65, 73, 78, 82, 94, 96, 97, 103, 111, 118, 121, 122, 128, 135, 155, 160, 163, 168, 172, 174, 181, 182, 182, 191, 198, 200, 222], "q = (1, 0, 1/2) ≡ (0, 1, 1/2)": [51, 55, 61, 61, 64, 69, 74, 76, 82, 85, 85, 92, 95, 106, 108, 119, 124, 126, 126, 135, 147, 166, 167, 170, 171, 173, 177, 180, 188, 195, 197, 198, 200]}, "dispersion_cm-1": {"(ζ, 0, 0)": {"ζ = 0": [0, 0, 0, 70, 71, 74, 76, 81, 83, 84, 94, 100, 101, 103, 108, 117, 118, 129, 130, 134, 149, 159, 163, 168, 172, 176, 180, 185, 188, 193, 195, 209, 221], "ζ = 1/2*": [52, 55, 58, 59, 71, 73, 76, 77, 80, 81, 89, 89, 91, 104, 107, 119, 123, 124, 127, 134, 148, 167, 168, 168, 171, 173, 179, 180, 189, 193, 198, 198, 213], "ζ = 1": [45, 52, 57, 59, 61, 73, 75, 78, 78, 83, 86, 93, 93, 103, 104, 117, 118, 124, 130, 131, 156, 159, 166, 168, 173, 176, 181, 181, 185, 191, 204, 204, 223]}, "(0, ζ, 0)": {"ζ = 0": [0, 0, 0, 70, 70, 74, 76, 81, 84, 84, 94, 100, 101, 103, 108, 117, 118, 124, 130, 143, 149, 159, 163, 165, 176, 179, 181, 181, 185, 193, 195, 210, 221], "ζ = 1/2*": [25, 33, 47, 64, 67, 71, 72, 76, 78, 87, 89, 92, 102, 106, 106, 117, 121, 122, 130, 136, 155, 161, 163, 168, 171, 178, 181, 182, 185, 189, 205, 211, 214], "ζ = 1": [45, 52, 57, 59, 61, 73, 75, 78, 78, 83, 86, 93, 93, 103, 104, 117, 118, 124, 130, 131, 156, 159, 166, 168, 173, 176, 181, 181, 185, 191, 204, 204, 223]}, "(0, 0, ζ)": {"ζ = 0": [0, 0, 0, 70, 70, 74, 76, 82, 83, 84, 95, 100, 101, 103, 108, 117, 118, 124, 130, 139, 149, 159, 163, 168, 172, 176, 180, 185, 188, 193, 195, 209, 221], "ζ = 1/4*": [29, 30, 44, 68, 72, 73, 75, 78, 83, 83, 91, 95, 95, 104, 105, 118, 121, 123, 129, 139, 149, 164, 164, 167, 171, 178, 180, 181, 190, 191, 196, 210, 221], "ζ = 1/2": [49, 51, 63, 65, 72, 74, 75, 77, 78, 80, 85, 88, 92, 102, 103, 118, 121, 123, 126, 137, 149, 166, 167, 169, 169, 174, 180, 183, 187, 193, 195, 210, 220]}}, "density_of_states": {"bin_width_cm-1": 20, "percent_of_modes": [0, 2, 7, 16, 15, 9, 12, 4, 17, 12, 7, 0]}, "mean_frequency_cm-1": 125, "mean_frequency_by_element_cm-1": {"Ca": 152, "Te": 93}, "debye_temperature_of_the_mean_frequency_K": 240, "widest_gap_cm-1": 0, "zero_point_energy_meV_per_atom": 23.2, "vibrational_free_energy_meV_per_atom": {"50 K": 22, "100 K": 17, "200 K": -9, "298 K": -45, "600 K": -201, "1000 K": -469}, "vibrational_entropy_J_per_K_mol_atoms": {"50 K": 5.8, "100 K": 16.2, "200 K": 31.0, "298 K": 40.4, "600 K": 57.6, "1000 K": 70.2}, "isochoric_heat_capacity_J_per_K_mol_atoms": {"50 K": 10.6, "100 K": 18.9, "200 K": 23.1, "298 K": 24.1, "600 K": 24.7, "1000 K": 24.9}, "isochoric_specific_heat_at_298_K_J_per_g_K": 0.302, "mean_on_site_force_constant_N_per_m": {"Ca": 59, "Te": 76}, "rms_displacement_along_one_axis_at_298_K_Å": {"Ca": 0.12, "Te": 0.105}, "rms_displacement_along_one_axis_at_0_K_Å": {"Ca": 0.057, "Te": 0.041}, "rms_displacement_by_axis_at_298_K_Å": {"Ca": {"a": 0.12, "b": 0.119, "c": 0.121}, "Te": {"a": 0.105, "b": 0.105, "c": 0.106}}}, "ground_state": {"method": "r²SCAN+rVV10", "program": "dft", "energy_above_hull_meV_per_atom": 68, "magnetic_order": "none"}, "notes_on_the_results": {"notes": ["The optical frequencies at Γ are without the shift of the longitudinal modes, which takes none above the highest.", "The zone's boundary is listed only where a wave doubles the cell. The softest mode there has 79% of its kinetic energy on Te and 21% on Ca.", "The spectrum has no gap wider than 6 cm⁻¹.", "The remaining notes are on the crystal's structure and ground state.", "In r²SCAN+rVV10, a gap as narrow as this crystal's is often half the real one, or less."]}, "run_times": {"this_property": ["r²SCAN+rVV10 single point, 90 runs: from 17 s (11 atoms, 192 k-points) to 2.1 min (22 atoms, 96 k-points) on 16 vCPUs, summing to 82 min.", "r²SCAN DFPT permittivity and Born charges with their ground state (11 atoms, 96 k-points, further k-points of its own for the field's response): 1.9 min on 16 vCPUs (Intel Xeon).", "phonopy, phonon spectrum and thermal properties from given force constants (11 atoms): 4 s on 4 vCPUs (AMD EPYC).", "phonopy, phonon density of states from given force constants (11 atoms): 3 s on 4 vCPUs (AMD EPYC).", "phonopy, phonon dispersion from given force constants (11 atoms): 2 s on 4 vCPUs (AMD EPYC).", "Together these used 22 vCPU-hours."]}}